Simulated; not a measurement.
{"formula": "CsPbVS4", "space_group": "P2_1/m", "property": "relaxed structure and formation energy", "method": {"name": "r²SCAN+rVV10", "program": "dft"}, "notes": ["A learned potential took the relaxation's first steps, and DFT finished it. No distortion of lower symmetry was looked for, except any that an order of spins or orbitals brings, so the crystal may be unstable against one.", "The values with spin–orbit coupling rest on a further run, with no atom moved. All the others leave it out. In our tests on four compounds of Pb, formation energies lay 0.12 eV per atom below measured enthalpies on average without the coupling, and 0.03 below with it.", "The hull is built from a list of measured and predicted phases of these elements, in the same method. Most of those were relaxed by a learned potential and then loosely by DFT, which in a few left the potential's cell as it was.", "In our tests the cohesive energies of 22 transition metals missed by 0.4 eV per atom on average, and a compound carries its elements' errors in proportion.", "Without spin–orbit coupling, which lowers free atoms of Tl, Pb, Bi and Po, the cohesive energy is too high.", "A label such as S1 counts that element's sites, in the structure's order.", "The formation energy is relative to bcc Cs, fcc Pb, bcc V and orthorhombic S₈."], "caution": "Some of these results are doubtful; see the notes after them.", "structure": {"cell": {"a": 6.702, "b": 6.858, "c": 9.245, "beta": 108.19}, "sites": [["Cs", "2e", 0.2172, 0.25, 0.4303], ["Pb", "2e", 0.255, 0.25, 0.9502], ["V", "2e", 0.6958, 0.25, 0.8221], ["S", "2e", 0.8882, 0.25, 0.6749], ["S", "2e", 0.891, 0.25, 0.0543], ["S", "4f", 0.5077, 0.5005, 0.2151]], "relaxed_in": "r²SCAN+rVV10", "before_relaxation": {"source": "a calculated one from the Alexandria database", "space_group": "P2_1/m", "cell": {"a": 6.873, "b": 7.002, "c": 9.355, "beta": 107.13}, "sites": [["Cs", "2e", 0.2274, 0.25, 0.4324], ["Pb", "2e", 0.2573, 0.25, 0.9465], ["V", "2e", 0.7079, 0.25, 0.8281], ["S", "2e", 0.8949, 0.25, 0.6782], ["S", "2e", 0.9008, 0.25, 0.0549], ["S", "4f", 0.4929, 0.5044, 0.206]]}}, "values": {"formation_energy_eV_per_atom": -1.069, "energy_above_hull_meV_per_atom": 0, "cohesive_energy_eV_per_atom": 4.09, "band_gap_eV": 1.81, "gap_is_direct": false, "least_direct_gap_eV": 1.86, "density_g_per_cm3": 4.27, "volume_Å3_per_atom": 28.84, "magnetic_order": "none", "formation_energy_with_spin_orbit_eV_per_atom": -1.031, "band_gap_with_spin_orbit_eV": 1.74, "least_direct_gap_with_spin_orbit_eV": 1.8, "dimensions_of_bonding": 3, "is_polar": false, "nearest_neighbours_Å": {"V–S": 2.14, "Pb–S": 2.89, "Cs–S": 3.48}, "neighbours": {"Cs": "8 S at 3.48 to 3.65 Å [1 more S at 4.36 Å]", "Pb": "6 S at 2.89 to 3.05 Å [distorted PbS₆ trigonal prism; 2 more S at 3.56 Å]", "V": "4 S (1 at 2.14 and 3 at 2.15 Å) [VS₄ tetrahedron, angles 106 to 112°]", "S1": "1 V at 2.15 Å, 1 Pb at 2.94 Å (V–S–Pb 87°) and 3 Cs (2 at 3.57 and 1 at 3.62 Å)", "S2": "1 V at 2.14 Å, 1 Pb at 2.89 Å (V–S–Pb 89°) and 1 Cs at 3.48 Å", "S3": "1 V at 2.15 Å, 2 Pb at 3.04 and 3.05 Å and 2 Cs at 3.62 and 3.65 Å"}, "shortest_distances_of_other_pairs_Å": {"Pb–V": 3.51}, "lowest_mixture_of_other_formulas": [{"formula": "Cs3VS4", "space_group": "Pnma", "share_of_atoms": 0.381, "formation_energy_eV_per_atom": -1.453, "structure_is_from": "the Materials Project"}, {"formula": "PbS", "space_group": "Fm-3m", "share_of_atoms": 0.286, "formation_energy_eV_per_atom": -0.671, "structure_is_from": "the Materials Project"}, {"formula": "VS4", "space_group": "C2/c", "share_of_atoms": 0.179, "formation_energy_eV_per_atom": -0.661, "structure_is_from": "the Materials Project"}, {"formula": "V5S8", "space_group": "C2/m", "share_of_atoms": 0.155, "formation_energy_eV_per_atom": -1.218, "structure_is_from": "the Materials Project"}], "energy_above_that_mixture_meV_per_atom": -17}, "notes_on_the_results": {"notes": ["Through its 6 S, Pb shares edges with 2 Pb and 2 V, and corners with 2 V. Through its 4 S, V shares edges with 2 Pb, and corners with 2 Pb. That count leaves out Cs.", "Another structure of this formula, one built by analogy with a form of CsPbPS₄, in space group Pna2_1, lies 3 meV per atom below the crystal, which counts as a tie, and has nearly the same volume.", "No moments survive from a start with parallel spins.", "The band gap is indirect, from a point near k = (0.5, 0.37, 0) to the zone-boundary point k = (0.5, 0, −0.5). The least direct gap lies at the zone-boundary point k = (0.5, 0, −0.5). Here k is in the reciprocal axes of the conventional cell.", "Spin–orbit coupling narrows the gap in r²SCAN+rVV10 little, if at all. In our tests on such compounds of Pb, Bi or Po, that gap was typically 20 to 30% narrower than HSE06's, which may itself be too wide."], "on_the_method": {"known_error": "On compounds with a large volume per atom in our tests, it missed measured formation enthalpies by 0.06 eV per atom and volumes by 1.7% on average. Its competing phases and elements may have used any of our builds. Put on one zero, their energies agreed within 0.13 meV per atom in nine of ten, but about one magnetic run in fifty ended in another state."}}, "run_times": {"relaxation_and_ground_state": ["The learned potential PET-OMat, first guess at the structure, which DFT may not use (14 atoms): 13 s on 4 vCPUs (Intel Xeon).", "r²SCAN+rVV10 single point, 2 runs (14 atoms): 7 s (18 k-points) and 11 s (24 k-points, spin-polarised) on 4 vCPUs (AMD EPYC).", "r²SCAN+rVV10 single point (14 atoms, 96 k-points): 5 s on 16 vCPUs (AMD EPYC).", "r²SCAN+rVV10 relaxation (14 atoms, 24 k-points, 7 steps): 10 s on 16 vCPUs (Intel Xeon).", "r²SCAN+rVV10 single point with band energies, 2 runs (14 atoms, 24 k-points): 11 s (bands at 85 k-points) and 24 s (bands at 32 k-points) on 16 vCPUs (Intel Xeon).", "r²SCAN+rVV10 single point with band energies (14 atoms, 24 k-points, bands at 10 k-points): 8 s on 4 vCPUs (AMD EPYC).", "r²SCAN+rVV10+SOC single point with band energies (14 atoms, 18 k-points, bands at 14 k-points): 17 s on 16 vCPUs (Intel Xeon).", "Together these used 20 vCPU-minutes."]}}